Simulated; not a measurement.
{"formula": "Sr3CoPtO6", "space_group": "C2/c", "property": "band gap", "method": {"name": "HSE06, without phonons or spin–orbit coupling, but for the values that name the coupling", "program": "dft", "known_error": "In our tests on 44 magnetic insulators of 3d metals, HSE06 missed the measured gap, mostly an edge of absorption, by 0.7 eV on average, and was usually too wide."}, "notes": ["The least direct gap is taken within one spin.", "HSE06's band edges were sought on its k-mesh, at points where the ground state's bands lie at or near their edges, and where its own levels pointed to a narrower gap. So a place that symmetry doesn't fix is usually taken from those bands, and is only rough.", "Excitations within a partly filled d shell can absorb light far below this gap.", "That is with the moments along c, and is only an estimate, since a magnet's band edges may be other states in the two methods.", "Coordinates of k are in the reciprocal axes of the conventional cell.", "The remaining notes are on the crystal's structure and ground state.", "r²SCAN+U can choose the wrong magnetic order, or give one to a crystal that really has none.", "With a U, an order of the d orbitals can distort a crystal far more than it really does."], "caution": "The crystal's structure or ground state is in some doubt; see the notes after the results.", "structure": {"cell": {"a": 9.334, "b": 9.603, "c": 6.679, "beta": 92.2}, "sites": [["Sr", "4e", 0, 0.1129, 0.25], ["Sr", "8f", 0.1836, 0.4312, 0.3859], ["Co", "4e", 0, 0.746, 0.25], ["Pt", "4c", 0.25, 0.25, 0], ["O", "8f", 0.0589, 0.3453, 0.0355], ["O", "8f", 0.1269, 0.0873, 0.9058], ["O", "8f", 0.2234, 0.3158, 0.7131]], "relaxed_in": "r²SCAN+U (U = 2.3 eV on Co)", "starting_structure": "a calculated one from the Materials Cloud three-dimensional crystals database, as copied in the data set Massive Atomic Diversity"}, "values": {"band_gap_eV": 4.06, "gap_type": "between opposite spins", "valence_top_at": "zone-boundary point k = (0.5, 0.5, −0.5)", "conduction_bottom_at": "near k = (0.58, 0.06, 0.07)", "least_direct_gap_eV": 4.18, "least_direct_gap_at": "zone-boundary point k = (0, 1, 0)", "band_gap_with_spin_orbit_eV": 4.0, "sizes_of_the_largest_moments_within_atomic_spheres_μB": {"Co": 2.63}}, "ground_state": {"method": "r²SCAN+U", "program": "dft", "energy_above_hull_meV_per_atom": 0, "band_gap_eV": 2.82, "band_gap_with_spin_orbit_eV": 2.75, "magnetic_order": "ferromagnetic", "kind_of_order_is_decided_in_this_method": false}, "notes_on_the_results": {"notes": ["The valence top is in the majority spin, and the conduction bottom in the other.", "The gap with spin–orbit coupling is HSE06's, less the 0.06 eV that the coupling takes from the gap in r²SCAN+U on this structure.", "The remaining notes are on the crystal's structure and ground state.", "The crystal's relaxation began in space group R-3c with 22 atoms in the primitive cell, and didn't keep that symmetry.", "The magnetic order is undecided, since the lowest states are too close to rank with confidence.", "The gap depends on the order: in r²SCAN+U and on the same k-points, another state, with opposed spins and no net moment, has a gap that is 0.17 eV wider."]}, "run_times": {"this_property": ["HSE06 single point with band energies (22 atoms, 3×3×3 k-mesh, bands at 3 k-points, spin-polarised): 66 s on 16 vCPUs (AMD EPYC)."]}}